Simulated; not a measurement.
{"title": "SiHCl₂* → SiHCl* + Cl*, at the two atoms of one dimer (Ge–SiHCl₂ and Ge–H) on Ge(001)-2×1", "sort": "decomposition of an adsorbed fragment", "process": "epitaxy on Ge from the vapour, or its doping, pretreatment or contamination", "equation": "SiHCl₂* → SiHCl* + Cl*", "surface": "Ge(001)-2×1: rows of dimers, eight to a cell. It is clean but for the reacting site. The site is the two atoms of one dimer (Ge and Ge), of which the first bears SiHCl₂ and the second H. In the equation, * marks a group on the surface.", "series": [{"series": "decomposition of an adsorbed fragment, as the reaction changes (crystal: Ge; face: (001)-2×1; cover of the other sites: none; site: the two atoms of one dimer; other atom's group: H)", "what_changes": "the reaction", "here": "SiHCl₂* → SiHCl* + Cl*, at the two atoms of one dimer (Ge–SiHCl₂ and Ge–H)"}, {"series": "decomposition of an adsorbed fragment, as the crystal changes (reaction: SiHCl₂* → SiHCl* + Cl*; face: (001)-2×1; cover of the other sites: none; site: the two atoms of one dimer; other atom's group: H)", "what_changes": "the crystal", "here": "Ge, at the two atoms of one dimer (Ge–SiHCl₂ and Ge–H)"}, {"series": "decomposition of an adsorbed fragment, as the site changes (reaction: SiHCl₂* → SiHCl* + Cl*; crystal: Ge; face: (001)-2×1; cover of the other sites: none; other atom's group: H)", "what_changes": "the site", "here": "at the two atoms of one dimer (Ge–SiHCl₂ and Ge–H)"}], "method": {"slab": "The slab has 7 atomic layers, and was built at the bulk's r²SCAN+rVV10 lattice constants. Its lowest two layers are held, as is the underside's ending of H. The top's reconstruction and cover were chosen, and weren't tested against others. For this record DFT relaxed all but the 64 held atoms of the slab's 149 (Ge₁₁₂SiH₃₄Cl₂), in a periodic cell of 16.00 by 16.00 Å at 90° (2.56 nm²) that is 25 Å high.", "dft": "Plane-wave PAW DFT in our DFT code, with a cutoff of 510 eV (around which the plane waves fade out), the single k-point (0.25, 0.25), Gaussian smearing of 0.02 eV and a dipole correction. Structures were converged on r²SCAN+rVV10's own forces, to 0.03 eV/Å unless a doubt says otherwise, by our optimiser, in which a learned potential only chooses the next point. Each energy is then a single point with a search for lower electronic states, magnetic ones included. The values in HSE06-D3(BJ), rev-vdW-DF2 and RPBE are such single points on r²SCAN+rVV10's structures, and not those methods' own minima or saddles. RPBE has no dispersion term, so can put a state that dispersion binds, as it does a large adsorbed molecule, far too high.", "search": "Paths were searched with the potential PET-MAD (PET-MAD-S 1.6, learned from r²SCAN without spin), with D3(BJ) added. From 7 choices of reacting atoms it relaxed 98 poses with the bonds half made, tried to climb from 9 of them to saddles, and drove the bonds from 10 other starts, and found 12 paths, repeats included. The choices were of these sorts: the group's Cl moves to a surface Ge atom that is two bonds from its site, and its Si atom bonds to a surface Ge atom that is bonded to its site; the group's Cl moves to a surface Ge atom that is two bonds from its site, and its Si atom bonds to a surface Ge atom that is two bonds from its site; the group's Cl moves to a surface Ge atom that is three or more bonds from its site, and its Si atom bonds to a surface Ge atom that is bonded to its site; the group's Cl moves to a surface Ge atom that is three or more bonds from its site, and its Si atom bonds to a surface Ge atom that is two bonds from its site. 4 of the lowest paths were then tried in DFT. The record gives one that runs downhill from the gas if there is one, and otherwise the lowest, preferring those without side reactions. Each saddle has a negative curvature in DFT, and was followed down on both sides. A lower path, or another reaction altogether, may exist.", "zero_point_terms": "They are harmonic, from the vibrations of 13 atoms at and around the reacting bonds, with all the others held. Each is for r²SCAN+rVV10's own states, and needn't suit a method whose value is between others.", "warnings": "The optimiser's points go through the program's interface for dynamics, which can warn of a trajectory's energy whenever the search jumps to an unrelated structure. A real change of electronic state at a given structure shows against its single point, and is then listed as a doubt."}, "known_errors": ["This sort of step missed our check against measurements. Against a barrier that we estimated from the measured lifetime of SiH₃ on Si(001) and an assumed prefactor, with zero-point terms added and the lowest of our mechanisms, r²SCAN+rVV10 was 0.34 eV too low (36% of its size). On the same structures the error was 0.34 eV (37%) in HSE06-D3(BJ), 0.53 eV (56%) in rev-vdW-DF2, 0.40 eV (43%) in RPBE.", "In 94 random steps of this kind, a second search with two to four times the tries found a path more than 0.1 eV lower, or one with no barrier, in 6, where barriers averaged 1.0 eV. Six slower ones hadn't ended, and neither search can find a mechanism that wasn't among its routes.", "On our structures, mostly of non-metals, VASP's single points repeated 133 of r²SCAN+rVV10's barriers to 0.008 eV on average (1% of their mean size), and 159 reaction energies to 0.012 eV (1%). A finer k-mesh moved such values by under 0.01 eV on average (under 1%), and by 0.17 eV at most.", "Energies are electronic ones, extrapolated to no smearing, with no zero-point, thermal or entropy terms and no spin–orbit coupling. They hold for this slab and coverage, and the slab's size wasn't varied for this case."], "doubts": ["Some of these results are doubtful; see the notes after them."], "reacting_bonds": {"site_and_mechanism": "the group's Cl moves to a surface Ge atom that is three or more bonds from its site, and its Si atom bonds to a surface Ge atom that is two bonds from its site", "bonds_to_form": ["Cl147–Ge10", "Si146–Ge15"], "bonds_to_break": ["Si146–Cl147"]}, "outcome": "Two saddles were found on the path.", "values": [{"quantity": "barrier", "definition": "The energy of saddle 1 less that of the surface before the step. It's the path's largest rise from a minimum to a later saddle.", "eV": {"r²SCAN+rVV10": 1.23, "HSE06-D3(BJ)": 1.28, "rev-vdW-DF2": 1.06, "RPBE": 1.21}, "agreement": "The slab's 3 methods with dispersion span 0.22 eV, or 18% of r²SCAN+rVV10's value.", "zero_point_term_to_add_eV": {"r²SCAN+rVV10": -0.04}}, {"quantity": "reverse barrier", "definition": "The energy of saddle 1 less that of the path's end. It's the largest such rise on the way back from the path's end.", "eV": {"r²SCAN+rVV10": 0.73, "HSE06-D3(BJ)": 0.61, "rev-vdW-DF2": 0.3, "RPBE": 0.49}, "agreement": "The slab's 3 methods with dispersion span 0.43 eV, or 59% of r²SCAN+rVV10's value.", "zero_point_term_to_add_eV": {"r²SCAN+rVV10": -0.03}}, {"quantity": "reaction energy", "definition": "The energy of the path's end less that of the surface before the step. It's negative where the step releases energy. The product is the minimum in which this path ends, relaxed again from a start with unpaired spins, and may not be the lowest.", "eV": {"r²SCAN+rVV10": 0.5, "HSE06-D3(BJ)": 0.66, "rev-vdW-DF2": 0.77, "RPBE": 0.72}, "agreement": "The slab's 3 methods with dispersion agree on the sign, and span 0.27 eV, or 54% of r²SCAN+rVV10's value. RPBE, without dispersion, has the same sign as r²SCAN+rVV10.", "zero_point_term_to_add_eV": {"r²SCAN+rVV10": -0.01}}, {"quantity": "reaction energy to the lowest product found", "definition": "The same equation's energy, to the lowest product of a separate search over sites and conformers, which was built by rule and relaxed by DFT. No path to that product was calculated. This case's series take this value. Its route or site, before it relaxed: the group's Si atom bridges to a Ge atom of the next dimer along the row, and what it loses takes that dimer's other atom. In it Ge15 is bonded to Si146, Ge27, Ge16 and Ge31; Ge16 is bonded to Cl147, Ge28, Ge32 and Ge15; Si146 is bonded to H149, Cl148, Ge11 and Ge15; Cl147 is bonded to Ge16.", "eV": {"r²SCAN+rVV10": 0.01, "HSE06-D3(BJ)": 0.06, "rev-vdW-DF2": 0.11, "RPBE": 0.02}, "agreement": "The slab's 3 methods with dispersion agree on the sign, and span 0.10 eV."}], "rate_constants": {"about": "log₁₀ of rates in s⁻¹ over one saddle at one site, by harmonic transition-state theory. Each takes its method's energies, and r²SCAN+rVV10's quantum vibrations of the atoms that the zero-point terms cover, with those under 50 cm⁻¹ raised to that. The spread is that of the methods with dispersion. It isn't the whole error, since tunnelling, other paths, anharmonic motion and the other atoms' entropy are left out. None is given where a barrier is too low for the theory, or from a molecule that the method binds by under 3kT. They haven't been checked against measurements, and aren't rates of growth or etching.", "tables": [{"of": "From the surface before the step over saddle 1.", "rates": [{"celsius": 300, "log10_per_second": {"r²SCAN+rVV10": 2.3, "HSE06-D3(BJ)": 1.9, "rev-vdW-DF2": 3.7, "RPBE": 2.5}, "spread_in_decades": 1.8}, {"celsius": 400, "log10_per_second": {"r²SCAN+rVV10": 3.9, "HSE06-D3(BJ)": 3.5, "rev-vdW-DF2": 5.1, "RPBE": 4.0}, "spread_in_decades": 1.6}, {"celsius": 500, "log10_per_second": {"r²SCAN+rVV10": 5.1, "HSE06-D3(BJ)": 4.7, "rev-vdW-DF2": 6.1, "RPBE": 5.2}, "spread_in_decades": 1.4}]}, {"of": "Backwards from the path's end over saddle 1.", "rates": [{"celsius": 300, "log10_per_second": {"r²SCAN+rVV10": 7.0, "HSE06-D3(BJ)": 7.9, "rev-vdW-DF2": 10.7, "RPBE": 9.0}, "spread_in_decades": 3.7}, {"celsius": 400, "log10_per_second": {"r²SCAN+rVV10": 7.9, "HSE06-D3(BJ)": 8.7, "rev-vdW-DF2": 11.1, "RPBE": 9.7}, "spread_in_decades": 3.2}, {"celsius": 500, "log10_per_second": {"r²SCAN+rVV10": 8.6, "HSE06-D3(BJ)": 9.3, "rev-vdW-DF2": 11.4, "RPBE": 10.1}, "spread_in_decades": 2.8}]}]}, "notes": ["The search met a form of the surface 0.08 eV below the one that it began from, and energies count from the lower. A state that doesn't share that form may be too high by about as much."], "states": {"about": "All of these are r²SCAN+rVV10's, unless a key names another method. An atom's number is its place in the cell, and a bonded neighbour is any atom within about 1.3 times the sum of the covalent radii, which at a saddle can be a mere contact. Energies count from the surface before the step, with any arriving gas far away. An imaginary wavenumber is from DFT's curvature along a direction that the optimiser's model gave, so its size is a lower limit. Stiff vibrations are the harmonic ones above 1300 cm⁻¹, of the atoms around the reacting bonds alone. Bader's charges are left out where their basins were doubtful, and on a slab with covalent bonds between like atoms, where their signs can mislead. Löwdin's are on another scale, and are too positive by the electrons that their orbitals miss, as their mean shows. Atoms' moments are Hirshfeld's. A slab's gap and edges are those of the whole thin slab at its k-points, surface states and underside included, so they aren't the material's own. Those points omit Γ, so they can overstate even the slab's gap, and serve only to compare states. The dipole is the whole cell's, and is positive where its positive end is on top.", "in_order": [{"state": "the surface before the step", "is": "a minimum", "energy_eV": 0.0, "lengths_Å": {"Cl147–Ge10": 6.23, "Si146–Ge15": 4.64, "Si146–Cl147": 2.06}, "stiff_vibrations_per_cm": [2226], "bonded_neighbours_Å": {"Ge10": "Ge26 2.44, Ge22 2.44, Ge9 2.54", "Ge15": "Ge27 2.44, Ge31 2.44, Ge16 2.52", "Si146": "H149 1.48, Cl147 2.06, Cl148 2.07, Ge11 2.37", "Cl147": "Si146 2.06"}, "loewdin_charges_e": {"Ge10": 0.21, "Ge15": 0.21, "Si146": 0.82, "Cl147": -0.22, "mean of all atoms": 0.03}, "gap_eV": {"r²SCAN+rVV10": 0.77, "HSE06-D3(BJ)": 1.12}, "band_edges_from_the_vacuum_eV": {"r²SCAN+rVV10": {"highest_filled": -5.16, "lowest_empty": -4.39}, "HSE06-D3(BJ)": {"highest_filled": -5.27, "lowest_empty": -4.15}}, "dipole_e_Å": -0.13}, {"state": "the path's start", "is": "a minimum", "energy_eV": 0.0, "lengths_Å": {"Cl147–Ge10": 3.6, "Si146–Ge15": 5.1, "Si146–Cl147": 2.07}}, {"state": "saddle 1", "is": "a saddle", "energy_eV": 1.23, "lengths_Å": {"Cl147–Ge10": 2.3, "Si146–Ge15": 3.76, "Si146–Cl147": 3.05}, "angles_deg": {"Si146–Cl147–Ge10": 105, "Cl147–Si146–Ge15": 149}, "imaginary_wavenumber_per_cm": 124, "stiff_vibrations_per_cm": [2195], "bonded_neighbours_Å": {"Ge10": "Cl147 2.30, Ge22 2.46, Ge26 2.48, Ge9 2.63", "Ge15": "Ge31 2.43, Ge27 2.47, Ge16 2.52", "Si146": "H149 1.48, Cl148 2.04, Ge11 2.34, Ge27 2.80", "Cl147": "Ge10 2.30"}, "loewdin_charges_e": {"Ge10": 0.24, "Ge15": 0.2, "Si146": 0.66, "Cl147": -0.28, "mean of all atoms": 0.03}, "gap_eV": {"r²SCAN+rVV10": 0.75, "HSE06-D3(BJ)": 1.09}, "dipole_e_Å": -0.23, "other_bonds_since_the_reactants": "Ge27–Si146 formed"}, {"state": "intermediate 1", "is": "a minimum", "energy_eV": 0.97, "lengths_Å": {"Cl147–Ge10": 2.23, "Si146–Ge15": 3.48, "Si146–Cl147": 4.02}, "other_bonds_since_the_reactants": "Ge27–Si146 formed"}, {"state": "saddle 2", "is": "a saddle", "energy_eV": 1.13, "lengths_Å": {"Cl147–Ge10": 2.22, "Si146–Ge15": 2.83, "Si146–Cl147": 4.18}, "angles_deg": {"Si146–Cl147–Ge10": 103, "Cl147–Si146–Ge15": 141}, "imaginary_wavenumber_per_cm": 76, "stiff_vibrations_per_cm": [2211], "bonded_neighbours_Å": {"Ge10": "Cl147 2.22, Ge22 2.47, Ge26 2.47, Ge9 2.59", "Ge15": "Ge31 2.46, Ge16 2.56, Ge27 2.57, Si146 2.83", "Si146": "H149 1.48, Cl148 2.06, Ge11 2.34, Ge27 2.62, Ge15 2.83", "Cl147": "Ge10 2.22"}, "loewdin_charges_e": {"Ge10": 0.27, "Ge15": 0.14, "Si146": 0.61, "Cl147": -0.3, "mean of all atoms": 0.03}, "gap_eV": {"r²SCAN+rVV10": 0.44, "HSE06-D3(BJ)": 0.73}, "dipole_e_Å": -0.4, "other_bonds_since_the_reactants": "Ge27–Si146 formed"}, {"state": "the path's end", "is": "a minimum", "energy_eV": 0.5, "lengths_Å": {"Cl147–Ge10": 2.2, "Si146–Ge15": 2.45, "Si146–Cl147": 4.37}, "stiff_vibrations_per_cm": [2166], "bonded_neighbours_Å": {"Ge10": "Cl147 2.20, Ge22 2.46, Ge26 2.47, Ge9 2.54", "Ge15": "Si146 2.45, Ge27 2.46, Ge16 2.51, Ge31 2.51", "Si146": "H149 1.49, Cl148 2.06, Ge11 2.44, Ge15 2.45", "Cl147": "Ge10 2.20"}, "loewdin_charges_e": {"Ge10": 0.3, "Ge15": -0.03, "Si146": 0.57, "Cl147": -0.27, "mean of all atoms": 0.03}, "moments_muB": {"cell": 0.0, "Ge16": -0.53, "Ge9": 0.51}, "gap_eV": {"r²SCAN+rVV10": 0.55, "HSE06-D3(BJ)": 0.85}, "dipole_e_Å": -0.42}]}, "structures": {"about": "Positions in Å of the reacting groups and the atoms that hold them, with the vacuum along +z. The slab is periodic in its plane, so two bonded atoms may be printed a cell apart. The minima and saddles are r²SCAN+rVV10's.", "the path's start": "Ge9 0.62 7.99 15.75; Ge10 3.02 8.00 14.92; Ge11 8.84 7.99 15.28; Ge15 9.05 12.05 14.94; Ge16 11.43 11.98 15.74; Ge22 3.92 5.87 14.13; Ge26 3.91 10.13 14.13; Ge27 8.10 9.99 14.06; Ge31 8.09 14.14 14.13; Si146 7.80 7.76 17.39; Cl147 5.79 8.22 17.21; Cl148 7.97 5.80 18.00; H149 8.33 8.59 18.49", "saddle 1": "Ge9 0.72 8.00 15.87; Ge10 3.29 7.98 15.26; Ge11 8.80 7.95 15.19; Ge15 9.06 12.10 14.91; Ge16 11.42 12.00 15.76; Ge22 3.88 5.89 14.11; Ge26 3.92 10.09 14.13; Ge27 8.11 10.05 13.90; Ge31 8.06 14.17 14.13; Si146 7.22 9.18 16.41; Cl147 4.58 7.84 17.16; Cl148 7.83 10.31 18.00; H149 6.01 9.81 15.83", "saddle 2": "Ge9 0.64 8.00 15.82; Ge10 3.18 7.98 15.30; Ge11 8.88 7.89 15.27; Ge15 9.04 11.88 14.96; Ge16 11.47 11.97 15.77; Ge22 3.86 5.91 14.15; Ge26 3.88 10.06 14.16; Ge27 8.13 9.80 13.77; Ge31 8.08 13.98 14.10; Si146 7.92 9.71 16.38; Cl147 4.22 7.97 17.26; Cl148 8.83 10.43 18.08; H149 6.45 9.89 16.52", "the path's end": "Ge9 0.84 8.00 15.35; Ge10 3.37 8.00 15.23; Ge11 8.80 8.24 15.35; Ge15 8.81 11.75 15.36; Ge16 11.31 11.98 15.33; Ge22 3.90 5.87 14.12; Ge26 3.95 10.13 14.13; Ge27 8.19 9.99 13.75; Ge31 8.05 13.87 14.24; Si146 7.96 9.99 16.83; Cl147 4.10 7.97 17.30; Cl148 8.36 9.99 18.85; H149 6.47 10.01 16.67"}, "notes_on_the_results": {"doubts": ["A further relaxation, which began with an unpaired electron on each lone dangling bond, lowered the path's end by 0.16 eV in r²SCAN+rVV10, and the values use that form. The way to it wasn't calculated, and any other state with two such bonds may be too high by about as much."]}, "run_times": ["relaxations with the learned potential PET-MAD and D3(BJ) (149 atoms): 40 s on 8 vCPUs (Intel Xeon).", "r²SCAN+rVV10 relaxation in our DFT code, with the learned potential PET-MAD choosing the steps, 17 runs (149 to 151 atoms): 90 to 1,739 s each on 16 vCPUs (AMD EPYC, Intel Xeon).", "r²SCAN+rVV10 single point in our DFT code, with a search for lower electronic states, 20 runs (149 atoms): 215 to 1,044 s each on 16 vCPUs (AMD EPYC, Intel Xeon).", "search for the step's paths with the learned potential PET-MAD and D3(BJ) (149 atoms): 3,117 s on 16 vCPUs (Intel Xeon).", "r²SCAN+rVV10 search for saddles and their ends in our DFT code, with the learned potential PET-MAD choosing the steps (149 atoms): 5,723 s on 16 vCPUs (AMD EPYC).", "rev-vdW-DF2 single point in our DFT code, with a search for lower electronic states, 2 runs (149 atoms): 142 to 163 s each on 16 vCPUs (AMD EPYC).", "RPBE single point in our DFT code, with a search for lower electronic states, 2 runs (149 atoms): 140 to 179 s each on 16 vCPUs (AMD EPYC).", "a run of our DFT code that needed more memory (149 atoms): 559 s on 16 vCPUs (AMD EPYC).", "HSE06-D3(BJ) single point in our DFT code, with a search for lower electronic states, 2 runs (149 atoms): 39 to 41 s each on one H100.", "rev-vdW-DF2 single points on 3 structures in our DFT code, with a search for lower electronic states (149 atoms): 605 s on 16 vCPUs (AMD EPYC).", "RPBE single points on 3 structures in our DFT code, with a search for lower electronic states (149 atoms): 987 s on 16 vCPUs (Intel Xeon).", "HSE06-D3(BJ) single points on 3 structures in our DFT code, with a search for lower electronic states (149 atoms): 4,293 s on 32 vCPUs (Intel Xeon).", "r²SCAN+rVV10 force constants by finite differences in our DFT code, 4 runs (149 atoms): 2,251 to 14,167 s each on 16 vCPUs (AMD EPYC, Intel Xeon).", "search for the lowest product with the learned potential PET-MAD and D3(BJ) (149 atoms): 421 s on 16 vCPUs (AMD EPYC)."]}